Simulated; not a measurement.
{"formula": "AlPO4", "space_group": "I-4", "property": "dielectric response", "method": {"name": "r²SCAN perturbation theory, at 0 K", "program": "dft", "known_error": "In our tests against measurements, in r²SCAN, electronic permittivities of main-group and closed-shell compounds were typically 4% too high (65 crystals), and static ones under 20 were 4% off (85, mostly measured at room temperature)."}, "notes": ["The indices and the reflectance, at normal incidence, hold well below the gap and above the vibrations, and the polarisability is by Clausius and Mossotti's relation. A single permittivity is a mean over directions, and the single index and the reflectance follow from the mean electronic permittivity. The principal indices are listed lowest first, and the birefringence is their spread.", "Tensors have x along a and y in the plane of a and b, and a Born tensor is that of the atom at its site's listed position, with a row for each direction of the field.", "The listed frequencies are harmonic, at Γ and transverse, with each degenerate set given once. Stability away from Γ wasn't calculated.", "The static permittivity is for a cell that keeps its shape, so it leaves out any part from a piezoelectric strain.", "The remaining notes are on the crystal's structure and ground state.", "A real form can lie above another if it is made at high pressure or temperature. DFT can also misrank two forms, as r²SCAN puts rutile above anatase, and hcp Co above bcc.", "The gap in r²SCAN is typically 20 to 30% too narrow, by our tests."], "caution": "The crystal's structure or ground state is in some doubt; see the notes after the results.", "structure": {"cell": {"a": 5.003, "c": 7.388}, "sites": [["Al", "2a", 0, 0, 0], ["P", "2c", 0, 0.5, 0.25], ["O", "8g", 0.0995, 0.2696, 0.1323]], "relaxed_in": "r²SCAN", "starting_structure": "a calculated one from the Materials Project"}, "values": {"static_permittivity": 3.66, "electronic_permittivity": 2.09, "ionic_permittivity": 1.57, "refractive_index": 1.45, "principal_refractive_indices": [1.445, 1.445, 1.448], "birefringence": 0.003, "reflectance_below_the_gap": 0.033, "electronic_polarisability_Å3_per_formula_unit": 5.88, "static_permittivity_tensor": [[3.61, 0, 0], [0, 3.61, 0], [0, 0, 3.75]], "electronic_permittivity_tensor": [[2.09, 0, 0], [0, 2.09, 0], [0, 0, 2.1]], "born_charges_e": [{"site": "Al", "mean": 2.85, "tensor": [[2.82, -0.32, 0], [0.32, 2.82, 0], [0, 0, 2.9]]}, {"site": "P", "mean": 3.54, "tensor": [[3.52, 0.33, 0], [-0.33, 3.52, 0], [0, 0, 3.57]]}, {"site": "O", "mean": -1.6, "tensor": [[-1.06, 0.12, 0.09], [0.12, -2.12, -0.85], [0.08, -0.84, -1.62]]}], "infrared_active_frequencies_cm-1": [127, 399, 454, 477, 700, 722, 1104, 1113], "permittivity_that_each_adds": [0.11, 0.23, 0.5, 0.15, 0.01, 0.09, 0.17, 0.3], "other_optical_frequencies_cm-1": [305, 391, 1117], "highest_polar_longitudinal_frequency_cm-1": 1240}, "measured": ["Measured on AlPO4 (P3221): electronic permittivity 2.35 (along c, optical value quoted from Weber's handbook).", "Measured on AlPO4 (P3221): electronic permittivity 2.32 (in the basal plane, optical value quoted from Weber's handbook).", "Measured on AlPO4 (cristobalite type): refractive index 1.465 (at 589 nm).", "Measured on AlPO4 (berlinite, P3121): refractive index 1.524 (mean of ordinary and extraordinary indices, wavelength not clearly stated).", "Measured on AlPO4 (berlinite): refractive index 1.529 (at 589 nm, single tabulated index).", "Measured on AlPO4 (phase not stated): static permittivity 3 (microwave dielectric ceramic)."], "ground_state": {"method": "r²SCAN", "program": "dft", "energy_above_hull_meV_per_atom": 7, "magnetic_order": "none"}, "notes_on_the_results": {"notes": ["Of the 1.57 that the ions add to the mean permittivity, 0.50 comes from the vibration at 454 cm⁻¹ (kinetic energy 49% O, 40% Al and 11% P), 0.30 from that at 1113 cm⁻¹ (69% O and 30% P) and 0.23 from that at 399 cm⁻¹ (67% O and 33% Al). The lowest vibration that adds 0.1 or more is at 127 cm⁻¹ (98% O), and adds 0.11. The polar vibrations' mean frequency, weighted by what each adds and taken over inverse squares, is 358 cm⁻¹.", "The lowest optical vibration's kinetic energy is 98% O, and the highest one's 100% O.", "The remaining notes are on the crystal's structure and ground state.", "The crystal lies 7 meV per atom above another structure of this formula, a measured one (COD 9010367) in space group P3_121."]}, "run_times": {"this_property": ["r²SCAN DFPT Γ-point phonons, permittivity and Born charges with their ground state (6 atoms, 5×5×5 k-mesh, further k-points of its own for the field's response): 17 s on 16 vCPUs (Intel Xeon)."]}}